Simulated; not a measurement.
{"formula": "Ta2Ir2InSb", "space_group": "I-42d", "property": "elastic stiffness", "method": {"name": "r²SCAN, from the stresses under strains of about 1% with the atoms relaxed, at 0 K", "program": "dft", "known_error": "In our tests of r²SCAN on semiconductors and insulators without moments, the bulk modulus was typically 6% from the measured one (167 crystals), and the shear modulus 4%, mostly too high (57)."}, "notes": ["The constants are the independent ones, in Voigt's notation, with x along a and y in the plane of a and b.", "The first three moduli are a polycrystal's, as Hill's means of Reuss's and Voigt's bounds, and they give the sound speeds and the Debye temperature. The hydrostatic bulk modulus is a single crystal's, in the limit of zero pressure. The minimum conductivity is Cahill's estimate of what vibrations alone would carry in the same solid fully disordered, at high temperature, and isn't the crystal's.", "An elastically stable crystal can still have unstable vibrations.", "The values leave out spin–orbit coupling.", "The remaining notes are on the crystal's structure and ground state.", "In an intermetallic compound, boride, carbide or silicide of a transition metal, the gap in r²SCAN can be too wide as well as too narrow."], "values": {"bulk_modulus_GPa": 195, "shear_modulus_GPa": 79.8, "young_modulus_GPa": 211, "poisson_ratio": 0.32, "elastically_stable": true, "elastic_constants_GPa": {"C11": 292, "C12": 146, "C13": 147, "C33": 290, "C44": 84.9, "C66": 85.7}, "density_g_per_cm3": 13.7, "hydrostatic_bulk_modulus_GPa": 195, "bulk_modulus_bounds_GPa": [195, 195], "shear_modulus_bounds_GPa": [79.5, 80.0], "universal_anisotropy_index": 0.03, "bulk_over_shear_modulus": 2.44, "young_moduli_along_x_y_z_GPa": [194, 194, 192], "linear_compressibilities_along_x_y_z_per_TPa": [1.71, 1.71, 1.72], "longitudinal_sound_speed_km_per_s": 4.68, "transverse_sound_speed_km_per_s": 2.41, "mean_sound_speed_km_per_s": 2.7, "debye_temperature_K": 297, "minimum_lattice_thermal_conductivity_W_per_m_K": 0.72}, "structure": {"cell": {"a": 6.189, "c": 12.402}, "sites": [["Ta", "8c", 0, 0, 0.2462], ["Ir", "8d", 0.2588, 0.25, 0.125], ["In", "4a", 0, 0, 0], ["Sb", "4b", 0, 0, 0.5]], "relaxed_in": "r²SCAN", "starting_structure": "a calculated one from the Open Quantum Materials Database"}, "ground_state": {"method": "r²SCAN", "program": "dft", "energy_above_hull_meV_per_atom": 0, "magnetic_order": "none"}, "run_times": {"this_property": ["r²SCAN relaxation in a fixed cell for the elastic constants, 4 runs (12 atoms, 245 k-points): from 32 s (4 steps) to 51 s (5 steps) on 16 vCPUs (AMD EPYC), summing to 2.8 min."]}}